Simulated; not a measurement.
{"formula": "Li3TiV3O8", "space_group": "C2/m", "property": "magnetic ordering temperature, exchange couplings and magnons", "method": {"name": "r²SCAN linear response, with a classical Monte Carlo", "program": "The DFT code and UppASD 6.0.2"}, "notes": ["These values belong to the calculated collinear order, which may well not be the real one, and another order would have others.", "The spins are turned slightly, with all the electrons free to relax, and the energy is mapped on E = −Σ J e·e over pairs of unit vectors, so a positive J favours parallel spins.", "The response leaves out the U with which the crystal was relaxed.", "The model leaves out anisotropy, which can hold a collinear order against a small gain.", "The Curie–Weiss temperature is much rougher than an ordering temperature, and can have the wrong sign where couplings compete.", "A coupling's neighbours are the number of such pairs that an atom of its first site has, on average.", "With the same couplings, quantum spins S would have mean-field and Curie–Weiss temperatures (S + 1)/S times as large as these classical ones.", "An element's sites are numbered as they come in the structure.", "The remaining notes are on the crystal's structure and ground state.", "In our tests on oxides, the gap in r²SCAN with a U missed measured ones by 0.5 eV on average, and was about as often too wide as too narrow.", "r²SCAN+U can choose the wrong magnetic order, or give one to a crystal that really has none.", "With a U, an order of the d orbitals can distort a crystal far more than it really does."], "caution": "Some of these results are doubtful; see the notes after them.", "structure": {"cell": {"a": 10.249, "b": 5.852, "c": 5.905, "beta": 124.61}, "sites": [["Li", "2a", 0, 0, 0], ["Li", "4e", 0.25, 0.25, 0], ["Ti", "2c", 0, 0, 0.5], ["V", "2d", 0, 0.5, 0.5], ["V", "4f", 0.25, 0.25, 0.5], ["O", "4i", 0.2333, 0, 0.7171], ["O", "4i", 0.2529, 0, 0.2696], ["O", "8j", 0.0052, 0.2434, 0.2807]], "relaxed_in": "r²SCAN+U (U = 1.4 eV on Ti and 1 eV on V)", "starting_structure": "a calculated one from the Materials Project"}, "values": {"curie_temperature_K": null, "mean_field_temperature_K": 329, "curie_weiss_temperature_K": -135, "model_keeps_the_order": false, "magnon_bandwidth_meV": null, "mean_spins_with_what_they_induce_μB": {"V2": 1.92, "V1": 1.85}, "chief_couplings": [{"pair": "V2–V2", "distance_Å": 2.93, "neighbours": 2, "spins": "parallel", "J_meV": 23.0}, {"pair": "V2–V2", "distance_Å": 5.85, "neighbours": 2, "spins": "parallel", "J_meV": -2.5}, {"pair": "V2–V2", "distance_Å": 5.9, "neighbours": 2, "spins": "parallel", "J_meV": -2.6}, {"pair": "V2–V2", "distance_Å": 5.9, "neighbours": 4, "spins": "parallel", "J_meV": 0.3}, {"pair": "V2–V1", "distance_Å": 2.95, "neighbours": 2, "spins": "opposed", "J_meV": -23.0}, {"pair": "V2–V1", "distance_Å": 5.08, "neighbours": 2, "spins": "opposed", "J_meV": 0.5}]}, "ground_state": {"method": "r²SCAN+U", "program": "dft", "energy_above_hull_meV_per_atom": 37, "magnetic_order": "ferrimagnetic", "kind_of_order_is_decided_in_this_method": false}, "notes_on_the_results": {"notes": ["In this calculation it is an insulator, with a gap of 0.38 eV. That is judged on a k-mesh, between whose points so narrow a gap may close.", "All of one atom's couplings add up to: V2 +80.3, V1 +92.4 meV. In such a sum each counts as positive where it favours this order. The model fades them out between 7 and 14 Å, and each sum is of the faded ones, though the chief couplings are given whole. In the model, parallel spins lie 60 meV per spin above this order, with the structure held.", "Cooled in UppASD, the model ends in another collinear order, 0.23 meV per spin below this order. That gain is 0.5% of the cooled state's energy. In that state the V2–V2 pairs at 5.90 Å that are parallel in this order have a mean cosine of +0.33, and the V1–V1 pairs at 5.90 Å that are parallel in this order have a mean cosine of +0.33.", "In a classical Monte Carlo (UppASD) the cooled state orders at 126 K, against 329 K in mean field. Since that state isn't the collinear order that was calculated, only the mean-field figure, which is nearly the same for both, is given as a value. In one direction its order has next to no stiffness, since its layers or chains are hardly coupled or since couplings cancel, and a lone layer or chain of such spins never quite orders. So the Monte Carlo's figure is only an estimate: the temperature at which the order spreads across the finite sample that was simulated, or across one of its layers. Whether and where the real crystal orders would depend on its anisotropy and on quantum fluctuations, which are left out. In a ferrimagnet the Curie–Weiss temperature describes only the susceptibility far above the transition, and says little about the transition itself.", "The response is on a k-mesh of 216 points, with a smearing of 0.05 eV.", "The remaining notes are on the crystal's structure and ground state.", "The crystal's structure is within 0.1 Å of space group R-3m.", "The crystal's relaxation began in space group R-3m with 15 atoms in the primitive cell, and didn't keep that symmetry.", "The magnetic order is undecided, since the lowest states are too close to rank with confidence.", "The gap depends on the order: in r²SCAN+U and on the same k-points, another state, with opposed spins and no net moment, has a gap that is 0.07 eV wider.", "Against the structure on which the magnetic orders were first compared, the lowest one's relaxation shifts atoms by up to 0.04 Å."]}, "run_times": {"this_property": ["r²SCAN single point (15 atoms, 120 k-points, spin-polarised, light settings): 32 s on 4 vCPUs (Intel Xeon).", "r²SCAN single point with exchange couplings (15 atoms, 6×6×6 k-mesh, spin-polarised): 3.1 min on 16 vCPUs (Intel Xeon).", "UppASD, classical Heisenberg Monte Carlo temperature scan with the model's ground state (3 spins and 345 couplings per cell, supercells of some thousands of spins): 4.2 min on 2 vCPUs (AMD EPYC).", "Together these used 61 vCPU-minutes."]}}